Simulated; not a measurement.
{"film": "Ru", "face": "Ru(10-15)", "precursor": "RuO4", "co_reactants": ["CH3OH"], "about": "A calculated cycle of thermal atomic layer deposition (ALD), in growth on one face of the film itself, so it says nothing of nucleation on another material. Its values are calculated, and use a measurement only where they say so. The precursor and the process may never have been tried, and volatility wasn't calculated. * marks an adsorbed species, (g) a gas and (s) a solid. Formulas show which atoms are joined, and no multiple bonds.", "caveat": "In rev-vdW-DF2's tests of this slab with Cl, CO and an adatom, a finer k-mesh than the energies' moved an energy of adsorption by up to 0.01 eV (0.6%), a wider cell (where the site was the same) by 0.01 eV (0.6%), and more held layers by 0.13 eV (7.0%), where the percentages are of those energies' mean size.", "series": ["Thermal ALD on Ru(10-15) with CH3OH, in which the metal's precursor changes", "Thermal ALD on Ru(10-15) from RuO4, in which the co-reactant changes", "Thermal ALD from RuO4 and CH3OH, in which the film or its face changes"], "conditions": "RuO4 at 10 Pa for 2 s, then CH3OH at 100 Pa for 10 s, each followed by 5 s in vacuum.", "method": {"slab": "The slab was cut from the crystal at rev-vdW-DF2's lattice (a = 2.711, c = 4.276 Å), and is 7.2 Å thick, with its lowest 50% of atoms held. It has narrow (0001) terraces, between steps of both close-packed sorts.", "dft": "Plane-wave PAW DFT in our DFT code. Each adsorbed fragment and each step was calculated alone on a slab about 11 to 14 Å wide. Learned potentials proposed poses and paths, and rev-vdW-DF2 gave the structures and the adsorbates' harmonic vibrations. r²SCAN+rVV10, optB88-vdW and RPBE are single points on those. optB88-vdW is close kin to rev-vdW-DF2, so their agreement shows little. RPBE has no dispersion, and can leave a molecule unbound on those structures, which acts as a false barrier to its landing, so its kinetics means little for bulky precursors.", "network": "The steps were listed by rule: the loss of each ligand, the scissions of small fragments, chosen transfers of H and of ligands, and the ways to volatile products. A step outside that list may be faster. A metal complex or silane that any of our cycles doses is taken only in the pose in which it lands, even where a step makes it on the face. Some have a form that is lower by 0.2 to about 2 eV, so such a step can be far too slow. No step here joins C* to C2*, which can matter. ", "rates": "Harmonic transition-state theory, on the adsorbates' own modes less a saddle's lowest, with those under 50 cm⁻¹ raised to that, and ideal gases with their full entropy. There's no tunnelling, and equivalent paths count once. Diffusion and a molecule's landing in its adsorbed state are assumed to have no barrier. An atom joins or leaves a solid, with no barrier, as a bare adatom. On a flat face a lone one usually lies well above the solid, so the last ligand may leave more easily at a real step or island. A metal atom can also do so with one of the face's O, as at a kink, and in a further run with one halogen. Either can give etching, which may or may not be real. Where DFT's layers of a compound film's own elements, or of Al or Zn, gather into islands, atoms also pass straight between those and the solids, which can speed etching as well as growth, though a step's values are a lone adatom's. Other atoms first have to leave theirs.", "simulation": "Our own mean-field rate equations, with 15 sites a nm² and nothing fitted to measurements, ran from the clean face for up to 100 cycles. Residues can go on building up for thousands, so even a growth that isn't marked as still changing may later fall, or stop. By-products never return, one with a metal, Si or B but no C or H leaves no faster than its vapour pressure in that functional allows (where it isn't also a reactant, and the calculated solids and 100 Pa of O2 can make it up; RPBE's is often many powers of ten above the others', and can give false etching), and the face keeps its structure. In a cycle, residues stay on top and block the face, and a solid that their chemical potentials favour is only noted. The precursor was also run by itself, on the steps that all its cycles on this face share, and once more with its metal's carbides, nitrides, oxides and phosphides free to grow and one atomic layer of the film within reach. Any carbon of its own can also become graphite, with no barrier, in a third such run, and in no other. In those three its own O, and its N except on a nitride, are crowded as its other fragments are. No other solid has a surface of its own, so the model can miss the growth of an oxide that ends a real window. The cycles ended sooner only where they repeated exactly, or were very slow to integrate. Any others are marked as still changing if their deposit varied by over 5% plus 0.005 atoms a nm² in the last 30, unless they swing. A swing's mean can depend on the time steps. Bare foreign adatoms that are under 1e-20 a site name no solid, unless the face also holds islands of them, or bare carbon chains.", "crowding": "A fragment's binding weakens as in DFT's layers of it, or of one with the same two or more atoms other than H, and steeply beyond the densest, which a small cell can make too sharp for a large ligand. Any other, and NH3, is raised by the layer's spreading pressure times its van der Waals footprint, and if it's volatile by at most its binding. Any attraction in DFT's layers is left out, unless single atoms gather into islands. A gas with a calculated vapour pressure counts as volatile above 1e-4 Pa, a sharp switch that can itself start or stop the growth. Only this cycle's own layers lend their curves, so another cycle on this face may crowd the same fragment differently. A molecule that may lie on top of the layer takes almost no room, so one that evaporates slowly can pile up past a layer. A metal complex's saddle is raised as its reactants are, and any other by the mean of its two sides. There are no hydrogen bonds between unlike species, so NH3 and H2O are hindered too much. In 5678 of our rev-vdW-DF2 calculations of a fragment or a saddle in a layer of another, made after this rule was chosen, the mean rise was 0.52 eV, and 0.80 eV by this rule, whose mean error was 0.50 eV (77% of the rises' mean size). 40% of those layers were of O, CO, Cl or F, and 75% on pure metals. A full layer can jam, since a step's products need their whole size in it, which can give a false lack of growth. Growth can be very sensitive to those sizes: making one residue 7% smaller cut one cycle's a hundredfold, and giving fragments that differ only in H their own sizes, in place of one, moved some onsets by over 200 K, in several functionals alike. The model also assumes that H crowds only H, that bare metal atoms crowd only each other, that a co-reactant's own O, N, halogen, Si, B, Al or Zn species crowd only each other (but for O beside a halide or oxide precursor), and that all the rest crowd each other. In DFT's layers those groups do crowd each other. The assumption stands in for a real layer's defects and for reactions on top of it, so the groups' amounts can add up to more than a real face holds. One further run has a single group."}, "checks_against_measurements": ["This model missed our pass mark against published processes (70% of each outcome right, and temperatures within 50 K, better than guessing their median and 75% in order). So did an earlier version, whose cases guided its changes. It ran at its own doses, on flat faces, and is fitted to no case, but wasn't built blind to any. Growth counted, self-limited or not, at any temperature that the paper tried, unless one foreign solid stayed favoured. The figures are rev-vdW-DF2's. Its new cases are too few for a pass. Of 6 processes that grew the metal, it grew it in 3, but all of those are just old cases with one more dose. In 6 that grew an oxide or a nitride, it grew no metal, but nothing else either. For 7 precursors, its temperatures of decomposition were a mean 219 K from the published ones (42% of the absolute temperature; +162 K with its sign), or 120 K (23%; +40 K) if their carbon can become graphite, against 85 K for guessing their median. Many of the published ones are only upper bounds, and one is disputed. On the old cases, which are no test of the changes, it grew the metal in 19 of the 24 that did (RPBE in 4, and rev-vdW-DF2 in 2 if every adsorbate crowds every other), and wrongly in 3 of the 11 that didn't. It was off by 78 K (16%; +58 K) in 18 lowest reported temperatures of growth, against 47 K for guessing, and by 267 K (50%; +255 K) in 8 of decomposition, or 126 K (24%; +37 K) with graphite, against 86 K. Temperatures outside 50 to 650 °C count as those ends, and without graphite 9 of the 15 precursors didn't decompose below 650 °C. Most of the processes that grew the metal burn the ligands of Ru, Rh or Ir, and none confirms the model's growth from a chloride, or of a silicide or an aluminide.", "Against the tabulated enthalpies of 26 whole reactions of 12 precursors (halides, carbonyls and RuO₄), for each molecule of precursor, the mean absolute error was 1.57 eV (47% of the mean size) in rev-vdW-DF2, 1.59 (47%) in r²SCAN+rVV10, 1.94 (57%) in optB88-vdW and 1.76 (52%) in RPBE. Every one was too far uphill in every method, so the methods' spread doesn't show this error. VASP repeated three of them in all but RPBE, and was a further 0.05 to 0.36 eV uphill (2% to 13% of the error). In rev-vdW-DF2, 93 differences between them of over 0.3 eV (5.1 on average) were 15% off, and 95% had the right sign. So rev-vdW-DF2 missed our pass mark (0.5 eV and 15%). For 3 that burn two precursors' ligands, the mean absolute error was 5.53 eV (8.9% of the mean size) in rev-vdW-DF2, 4.46 (7.1%) in r²SCAN+rVV10, 5.67 (9.1%) in optB88-vdW and 4.88 (7.8%) in RPBE. So rev-vdW-DF2 missed our pass mark (the same).", "Against 15 barriers of small molecules on Ru, Rh, Ir and NiAl, derived from measurements (three are those of functionals that match molecular beams, one of them RPBE), the mean absolute error was 0.41 eV (46% of the mean size) in rev-vdW-DF2, 0.50 (55%) in r²SCAN+rVV10, 0.35 (39%) in optB88-vdW and 0.16 (18%) in RPBE. On average rev-vdW-DF2 put the 7 from the gas 0.56 eV (77%) too low, the 5 splittings on the surface 0.29 eV (31%) too low and the 3 recombinations 0.28 eV (22%) too high. In rev-vdW-DF2, 29 differences between them of over 0.2 eV (0.87 on average) were 58% off, and 86% had the right sign. So rev-vdW-DF2 missed our pass mark (0.2 eV and 25%, with differences under 50% off and 85% right in sign). RPBE met it. Trends between faces are barely tested. No measured case had a halogen, a precursor or a large ligand, or was on Mo or a silicide.", "Against 9 binding energies of H, O and small molecules on Ru, Rh and Ir, derived from measurements, the mean absolute error was 0.33 eV (29% of the mean size) in rev-vdW-DF2, 0.49 (43%) in r²SCAN+rVV10, 0.33 (29%) in optB88-vdW and 0.29 (25%) in RPBE. In rev-vdW-DF2, all of them were too strong. RPBE's error is mostly that of NH₃ and two alkanes, which it binds too weakly or not at all. In rev-vdW-DF2, 7 differences between them of over 0.2 eV (0.61 on average) were 25% off, and 100% had the right sign. So rev-vdW-DF2 missed our pass mark (0.2 eV and 25%, with differences under 50% off and 85% right in sign). Trends between faces are barely tested. No measured case had a halogen, a precursor or a large ligand, or was on Mo or a compound."], "this_network": {"fragments": 44, "steps": {"with a saddle": 90}, "layers": 10}, "how_steps_are_given": "Each functional's list is the reaction energy and the barrier (electronic, in eV), and log10 of the rate constant per second at 200, 300 and 400 °C. All are for the bare face, and count from reactants that lie apart, so crowding changes them. A rate is the constant times each reactant's coverage, and a landing's is for one site at its dose's pressure. The bonds and the prefactor are rev-vdW-DF2's, and the prefactor goes with the electronic barrier at 300 °C. The lists of fastest steps rank only scissions, chosen transfers and desorption, and not additions or most other reverse steps, which may be faster.", "cycle": {"simulation": "rev-vdW-DF2's at 400 °C", "outcome": "no growth of Ru, with solid RuO2 favoured; the precursor by itself deposits more if its residues can form RuO2", "route": "A closed route for one unit of film, which doesn't run at any useful rate. It's pieced together from the commonest steps in any of that simulation's cycles, with a preference for taking up a co-reactant and for ordinary by-products.", "net": {"reaction": "RuO4(g) + 4 CH3OH(g) → Ru(s) + 4 HCHO(g) + 4 H2O(g)", "electronic energy, and free energy at 200, 300 and 400 °C with each gas at 1 bar, in eV": {"rev-vdW-DF2": [-1.75, -4.22, -4.66, -5.1], "r²SCAN+rVV10": [-1.86, -4.33, -4.77, -5.21], "optB88-vdW": [-1.64, -4.11, -4.55, -4.98], "RPBE": [-1.66, -4.12, -4.56, -5.0]}, "agreement": "The functionals agree on the sign at 300 °C, where they differ by up to 0.22 eV, or 5% of its mean size.", "by_other_methods": {"about": "Enthalpy at 298 K, partly from measurement. The gases and the solid's free atoms are in each method, in Gaussians, with rev-vdW-DF2's vibrations. The atoms condense by their elements' measured enthalpies of sublimation (CRC Handbook, 2000), and a compound forms from its elements in rev-vdW-DF2. It has no spin–orbit coupling, whose lowering of a heavy atom would put deposition further downhill. No rate or simulation uses it. Against the tabulated enthalpies of 12 reductions of gaseous halides and oxides by H₂, the mean absolute error was 0.46 eV (20% of the mean size) in ωB97M-V, 0.55 (23%) in ωB97M(2) and 0.35 (15%) in CCSD(T). So ωB97M-V missed our pass mark (0.5 eV and 15%). On the 26 reactions by which the slabs' methods were checked, the mean absolute error was 0.72 eV (21% of the mean size) in ωB97M-V, 0.85 (25%) in ωB97M(2) and 0.32 (9.4%) in CCSD(T). On the 3 that burn ligands, the mean absolute error was 1.68 eV (2.7% of the mean size) in ωB97M-V, 1.68 (2.7%) in ωB97M(2) and 0.32 (2.1%) in CCSD(T) (on the 1 that gave a value). No scored case had Rh or Ir.", "enthalpy_at_25_°C_eV": {"CCSD(T)": -4.15, "ωB97M-V": -5.71, "ωB97M(2)": -3.38}}}, "doses": [{"dose": "RuO4", "sum": "RuO4(g) → RuO4*", "steps": [{"step": "RuO4(g) → RuO4*", "rev-vdW-DF2": [-6.56, 0.0, 3.8, 3.8, 3.7], "r²SCAN+rVV10": [-7.36, 0.0, 3.8, 3.8, 3.7], "optB88-vdW": [-6.55, 0.0, 3.8, 3.8, 3.7], "RPBE": [-4.66, 0.0, 3.8, 3.8, 3.7]}]}, {"dose": "CH3OH", "sum": "RuO4* + 4 CH3OH(g) → Ru(s) + 4 HCHO(g) + 4 H2O(g)", "steps": [{"step": "RuO4* → RuO3* + O*, with no saddle by assumption", "note": "Many starts of RuO4* fell apart as they relaxed on the learned potential PET-MAD, so the simulation lets it split and rejoin with no saddle, beside any path that has one. DFT didn't test that.", "reaction_energy_eV": {"rev-vdW-DF2": -0.93, "r²SCAN+rVV10": -0.97, "optB88-vdW": -0.92, "RPBE": -1.08}}, {"step": "RuO3* → RuO2* + O*", "rev-vdW-DF2": [-1.0, 0.16, 11.2, 11.5, 11.8], "r²SCAN+rVV10": [-1.1, 0.15, 11.4, 11.7, 11.9], "optB88-vdW": [-0.95, 0.16, 11.3, 11.6, 11.8], "RPBE": [-1.06, 0.15, 11.4, 11.6, 11.8], "bonds_at_the_saddle": "Ru–O 2.48 Å", "log10_prefactor": 13.0}, {"step": "CH3OH(g) → CH3OH*", "times": "4", "rev-vdW-DF2": [-1.02, 0.0, 5.2, 5.1, 5.1], "r²SCAN+rVV10": [-1.19, 0.0, 5.2, 5.1, 5.1], "optB88-vdW": [-1.04, 0.0, 5.2, 5.1, 5.1], "RPBE": [-0.41, 0.0, 5.2, 5.1, 4.9]}, {"step": "RuO2* → RuO* + O*", "rev-vdW-DF2": [-0.58, 0.34, 9.1, 9.7, 10.2], "r²SCAN+rVV10": [-0.63, 0.37, 8.8, 9.5, 9.9], "optB88-vdW": [-0.56, 0.34, 9.1, 9.8, 10.2], "RPBE": [-0.62, 0.41, 8.4, 9.2, 9.7], "bonds_at_the_saddle": "Ru–O 2.39 Å", "log10_prefactor": 12.7}, {"step": "CH3OH* → CH3O* + H*", "times": "4", "rev-vdW-DF2": [-0.82, 0.4, 10.6, 11.0, 11.3], "r²SCAN+rVV10": [-0.89, 0.45, 10.1, 10.6, 10.9], "optB88-vdW": [-0.83, 0.46, 10.0, 10.5, 10.9], "RPBE": [-0.75, 0.58, 8.8, 9.5, 10.0], "bonds_at_the_saddle": "O–H 1.34 Å", "log10_prefactor": 14.6}, {"step": "CH3O* → HCHO* + H*", "times": "4", "rev-vdW-DF2": [-0.09, 0.55, 8.2, 8.9, 9.4], "r²SCAN+rVV10": [-0.16, 0.52, 8.6, 9.2, 9.7], "optB88-vdW": [-0.02, 0.67, 6.9, 7.9, 8.5], "RPBE": [-0.01, 0.69, 6.8, 7.7, 8.4], "bonds_at_the_saddle": "C–H 1.50 Å", "log10_prefactor": 13.8}, {"step": "HCHO* → HCHO(g)", "times": "4", "rev-vdW-DF2": [1.82, 1.82, -2.0, 1.2, 3.4], "r²SCAN+rVV10": [2.06, 2.06, -4.6, -0.9, 1.6], "optB88-vdW": [1.79, 1.79, -1.7, 1.4, 3.6], "RPBE": [1.2, 1.2, 4.5, 6.6, 8.1], "log10_prefactor": 17.2}, {"step": "RuO* → Ru(s) + O*, as at a kink, with no saddle by assumption", "reaction_energy_eV": {"rev-vdW-DF2": -0.44, "r²SCAN+rVV10": -0.44, "optB88-vdW": -0.43, "RPBE": -0.41}}, {"step": "H* + O* → OH*", "times": "4", "rev-vdW-DF2": [0.39, 1.27, 0.4, 2.7, 4.3], "r²SCAN+rVV10": [0.43, 1.38, -0.8, 1.6, 3.4], "optB88-vdW": [0.38, 1.32, -0.2, 2.2, 3.9], "RPBE": [0.34, 1.34, -0.4, 2.0, 3.7], "bonds_at_the_saddle": "O–H 1.42 Å", "log10_prefactor": 13.8}, {"step": "OH* + H* → H2O*", "times": "4", "rev-vdW-DF2": [0.83, 1.33, -0.3, 2.0, 3.7], "r²SCAN+rVV10": [0.91, 1.45, -1.6, 1.0, 2.8], "optB88-vdW": [0.84, 1.39, -0.9, 1.5, 3.3], "RPBE": [0.77, 1.46, -1.8, 0.8, 2.7], "bonds_at_the_saddle": "O–H 1.33 Å", "log10_prefactor": 13.7}, {"step": "H2O* → H2O(g)", "times": "4", "rev-vdW-DF2": [0.84, 0.84, 6.6, 8.0, 9.0], "r²SCAN+rVV10": [1.0, 1.0, 4.9, 6.6, 7.8], "optB88-vdW": [0.83, 0.83, 6.7, 8.1, 9.0], "RPBE": [0.41, 0.41, 11.2, 11.8, 12.2], "log10_prefactor": 15.4}]}]}, "competing_reactions": {"fastest_steps_of_each_reactant_and_ligand": {"RuO4*": [{"step": "RuO4* → RuO3* + O*, with no saddle by assumption", "values": "as above"}, {"step": "RuO4* → RuO3* + O*", "rev-vdW-DF2": [-0.93, 0.1, 11.9, 12.1, 12.2], "r²SCAN+rVV10": [-0.97, 0.1, 11.9, 12.0, 12.2], "optB88-vdW": [-0.92, 0.1, 11.9, 12.1, 12.2], "RPBE": [-1.08, 0.09, 12.0, 12.2, 12.3], "bonds_at_the_saddle": "Ru–O 2.46 Å", "log10_prefactor": 12.9}, {"step": "RuO4* → RuO4(g)", "rev-vdW-DF2": [6.56, 6.56, -52.1, -40.0, -31.6], "r²SCAN+rVV10": [7.36, 7.36, -60.6, -47.0, -37.5], "optB88-vdW": [6.55, 6.55, -52.0, -39.9, -31.5], "RPBE": [4.66, 4.66, -31.9, -23.3, -17.4], "log10_prefactor": 17.7}], "CH3OH*": [{"step": "CH3OH* → CH3O* + H*", "values": "as above"}, {"step": "CH3OH* → CH2OH* + H*", "rev-vdW-DF2": [-0.44, 0.41, 9.1, 9.5, 9.9], "r²SCAN+rVV10": [-0.52, 0.39, 9.3, 9.7, 10.0], "optB88-vdW": [-0.37, 0.52, 7.8, 8.5, 9.0], "RPBE": [-0.26, 0.63, 6.7, 7.5, 8.2], "bonds_at_the_saddle": "C–H 1.45 Å", "log10_prefactor": 13.1}, {"step": "CH3OH* + O* → CH3O* + OH*", "rev-vdW-DF2": [-0.43, 0.45, 8.5, 9.1, 9.5], "r²SCAN+rVV10": [-0.45, 0.48, 8.2, 8.9, 9.3], "optB88-vdW": [-0.46, 0.45, 8.5, 9.1, 9.5], "RPBE": [-0.42, 0.65, 6.4, 7.4, 8.1], "bonds_at_the_saddle": "O–H 1.33 Å, H–O 1.14 Å", "log10_prefactor": 13.1}, {"step": "CH3OH* → CH3OH(g)", "rev-vdW-DF2": [1.02, 1.02, 5.9, 7.6, 8.8], "r²SCAN+rVV10": [1.19, 1.19, 4.0, 6.1, 7.5], "optB88-vdW": [1.04, 1.04, 5.7, 7.4, 8.6], "RPBE": [0.41, 0.41, 12.4, 13.0, 13.1], "log10_prefactor": 16.6}]}, "the_precursor_alone": {"about": "One dose and purge of the precursor on the clean face at 400 °C, in rev-vdW-DF2's simulation.", "gases_given_off_less_taken_up_per_nm2": {"RuO4(g)": -4.2, "O2(g)": 0.28, "RuO3(g)": 0.018}, "left_on_each_nm2": {"RuO4*": 4.0, "O*": 0.36}, "one_of_its_routes": "RuO4(g) → RuO4*", "steps": [{"step": "RuO4(g) → RuO4*", "values": "as above"}]}, "by_thermodynamics": {"about": "Each reactant's most favourable overall reaction by itself or with the film, whatever its rate, among the calculated solids and this network's gases, by rev-vdW-DF2's free energy at 300 °C.", "RuO4": {"reaction": "Ru(s) + RuO4(g) → 2 RuO2(s)", "electronic energy, and free energy at 200, 300 and 400 °C with each gas at 1 bar, in eV": {"rev-vdW-DF2": [-3.74, -2.61, -2.39, -2.17], "r²SCAN+rVV10": [-4.71, -3.58, -3.36, -3.14], "optB88-vdW": [-4.13, -3.0, -2.77, -2.55], "RPBE": [-1.54, -0.41, -0.18, 0.04]}, "agreement": "The functionals agree on the sign at 300 °C, where they differ by up to 3.18 eV, or 146% of its mean size."}, "CH3OH": {"reaction": "CH3OH(g) → 1/4 CO2(g) + 3/4 CH4(g) + 1/2 H2O(g)", "electronic energy, and free energy at 200, 300 and 400 °C with each gas at 1 bar, in eV": {"rev-vdW-DF2": [-0.68, -0.99, -1.04, -1.09], "r²SCAN+rVV10": [-0.7, -1.01, -1.06, -1.11], "optB88-vdW": [-0.68, -0.99, -1.04, -1.1], "RPBE": [-0.78, -1.09, -1.15, -1.2]}, "agreement": "The functionals agree on the sign at 300 °C, where they differ by up to 0.11 eV, or 10% of its mean size."}}, "decomposition_in_the_gas": {"method": "Single points in Gaussian bases in our DFT code, on PBE0-D3(BJ) structures, for the single steps that a search with the learned potential OrbMol-v2 found likeliest. Saddles have transition-state theory's rates, and bonds that break without one a ceiling, from rejoining at every collision. The rates are for 10 Pa of the vapour in 100 Pa of N2, and are forward ones alone, so less is lost where the products rejoin. Surfaces, chains and routes of several steps aren't counted, and can be far faster. Against 5 measured rates of silanes' and aluminium alkyls' eliminations at high pressure, the rates were off by a mean factor of 18.1 in ωB97M-V, 19.8 in PBE0-D3(BJ) and 86.0 in r²SCAN-D4. As free-energy barriers, in ωB97M-V, 8 differences between them of over 0.2 eV (0.68 on average) were 29% off, and 100% had the right sign. So ωB97M-V missed our pass mark (tenfold, with differences under 50% off and 85% right in sign). No transition metal's rate was checked, nor the slowing at low pressure. These rates aren't in the simulation.", "RuO4": {"fastest_at_400_°C": "RuO4 → RuO3 + O", "doubts": ["Some of these results are doubtful; see the notes after them."], "log10 of a ceiling on the calculated channels' forward rate per second at 200, 300 and 400 °C": {"ωB97M-V": [-20.2, -14.3, -10.3], "PBE0-D3(BJ)": [-25.2, -18.4, -13.7], "r²SCAN-D4": [-33.4, -25.1, -19.3], "ωB97M(2)": [-27.5, -20.3, -15.3], "CCSD(T)": [-25.0, -18.2, -13.6]}, "notes_on_the_results": {"doubts": ["The total lacks RuO4 → RuO2 + O2, which has no rate but may be faster."]}}, "CH3OH": {"fastest_at_400_°C": "CH3OH → CH3 + OH", "log10 of a ceiling on the calculated channels' forward rate per second at 200, 300 and 400 °C": {"ωB97M-V": [-27.2, -20.1, -15.0], "PBE0-D3(BJ)": [-26.3, -19.3, -14.4], "r²SCAN-D4": [-24.5, -17.9, -13.2], "ωB97M(2)": [-27.5, -20.3, -15.2], "CCSD(T)": [-26.8, -19.7, -14.8]}}}}, "simulated_growth": {"about": "Simulated every 25 °C. Growth is the metal's atoms a nm² in the last cycle, and counts from 0.15. It's unlimited, as in chemical vapour deposition, if it's over 30 or if a dose of the precursor by itself still deposits over a quarter as much after 200 to 1,900 s of it, on the shared steps, which lack any traps or routes that this cycle's add. That deposit may then still be changing, by tenfold or more. What one reactant deposits otherwise is named at about that share, and etching is a net loss of the metal. Such rates assume an endless supply of gas. Self-limited growth needn't be saturated, since the cycle may clear the residues that stop a reactant by itself. A window is where growth is self-limited, the metal's share of the deposit is within 9 at.% of the film's, the precursor doesn't go on depositing with its residues, and no foreign solid is named. One is named only if it's favoured at the end of every dose (in unlimited growth, of the precursor's), among the elements and the incomplete set of compounds, nearly all binary, that were calculated. The face also has to hold over one atom a nm² of each of its foreign elements, even if only in whole ligands, so a solid may be favoured within a window too. Of several, the one that gains most for each of its atoms is named, though another may be more stable. All four functionals put every checked deposition from a halide, a carbonyl or RuO4 too far uphill, by about half of its enthalpy's mean size, so a lack of growth, or etching, may be false even where they agree.", "doubt": "In the model all sites are alike, and each fragment and top has the best place that was found, so on this face every site can act as the step's edge, and the terraces have no paths of their own. RuO3 leaves as fast as its vapour pressure in the model allows at 425 to 650 °C in rev-vdW-DF2; 625 to 650 °C in r²SCAN+rVV10; 450 to 650 °C in optB88-vdW. That rate is an upper bound, and the pressure can be several powers of ten off, so any etching, onset or end of growth there is unsure. Up to 400 °C the film is etched as RuO3 in only some functionals (225 to 400 °C in RPBE), so that may be their error. At 225 °C that gas's vapour pressure is about 1e-12 Pa in rev-vdW-DF2, 1e-19 Pa in r²SCAN+rVV10, 1e-13 Pa in optB88-vdW and 1e2 Pa in RPBE. In rev-vdW-DF2 at 50 to 625 °C the cycles leave over 1.5 units of adsorbed oxide on each nm². It's crowded by its footprint, a rough rule on which the growth can depend strongly.", "rev-vdW-DF2": {"outcomes": {"50 to 125 °C": "no growth of Ru", "150 to 350 °C": "no growth of Ru, with solid RuO2 favoured", "375 to 425 °C": "no growth of Ru, with solid RuO2 favoured; the precursor by itself deposits more if its residues can form RuO2", "450 to 650 °C": "unlimited growth, with solid RuO2 favoured; the precursor by itself deposits more if its residues can form RuO2"}, "°C": [100, 150, 200, 250, 300, 350, 400], "Ru from the precursor alone": [0, 0.011, 0, 0, 0, 0.029, 0.073], "the same if its residues can form solids": [0, 0.011, 0.019, 0, 0, 0.1, 0.98], "at_400_°C_where_the_cycles_give_no_growth": {"left_on_each_nm2": {"RuO4*": 3.9, "O*": 0.39}}}, "r²SCAN+rVV10": {"outcomes": {"50 °C": "no growth of Ru, with solid RuO2 favoured", "75 to 150 °C": "no growth of Ru", "175 to 400 °C": "no growth of Ru, with solid RuO2 favoured", "425 to 650 °C": "unlimited growth, with solid RuO2 favoured; the precursor by itself deposits more if its residues can form RuO2"}, "°C": [100, 150, 200, 250, 300, 350, 400], "Ru from the precursor alone": [0, 0, 0, 0, 0, 0.0083, 0.073], "the same if its residues can form solids": [0, 0, 0.029, 0, 0, 0.013, 0.13], "at_400_°C_where_the_cycles_give_no_growth": {"left_on_each_nm2": {"RuO4*": 4.2, "O*": 0.39}, "most_limiting_step": "O2* → O2(g), in the dose and purge of RuO4. Its barrier on the bare face is 2.80 eV. Made ten times faster both ways, it raises the growth a few cycles later from 0.12 to 0.23, the most of 4 tried that pile up no residue. Over the last 20 of 200 more cycles the mean growth is 0.23 with that haste, and 0.12 without."}}, "optB88-vdW": {"outcomes": {"50 to 125 °C": "no growth of Ru", "150 to 350 °C": "no growth of Ru, with solid RuO2 favoured", "375 to 450 °C": "no growth of Ru, with solid RuO2 favoured; the precursor by itself deposits more if its residues can form RuO2", "475 to 650 °C": "unlimited growth, with solid RuO2 favoured; the precursor by itself deposits more if its residues can form RuO2"}, "°C": [100, 150, 200, 250, 300, 350, 400], "Ru from the precursor alone": [0, 0.018, 0, 0, 0, 0.0058, 0.029], "the same if its residues can form solids": [0, 0.019, 0, 0, 0, 0.026, 1.2], "at_400_°C_where_the_cycles_give_no_growth": {"left_on_each_nm2": {"RuO4*": 4.0, "O*": 0.23}, "most_limiting_step": "O2* → O2(g), in the dose and purge of RuO4. Its barrier on the bare face is 2.86 eV. Made ten times faster both ways, it raises the growth a few cycles later from 0.032 to 0.053, the most of 7 tried that pile up no residue. Over the last 20 of 200 more cycles the mean growth is 0.053 with that haste, and 0.032 without."}}, "RPBE": {"outcomes": {"50 to 200 °C": "no growth of Ru", "225 to 650 °C": "etching"}, "°C": [100, 150, 200, 250, 300, 350, 400], "Ru from the precursor alone": [0, -0.023, -0.11, -0.36, -3.0, -15, -58], "at_200_°C_where_the_cycles_give_no_growth": {"left_on_each_nm2": {"RuO4*": 3.5, "RuO3*": 0.56}}}, "rev-vdW-DF2, if every adsorbate crowds every other": {"50 to 125 °C": "no growth of Ru", "150 to 350 °C": "no growth of Ru, with solid RuO2 favoured", "375 to 425 °C": "no growth of Ru, with solid RuO2 favoured; the precursor by itself deposits more if its residues can form RuO2", "450 to 650 °C": "unlimited growth, with solid RuO2 favoured; the precursor by itself deposits more if its residues can form RuO2"}}, "one_simulated_cycle": {"about": "Cycle 3 of rev-vdW-DF2's simulation at 400 °C, on each nm². Only the largest amounts are given.", "doses": [{"dose": "RuO4", "gases_given_off_less_taken_up": {"O2(g)": 0.17, "RuO4(g)": -0.16, "RuO3(g)": 0.018}, "left_after_its_purge": {"RuO4*": 4.0, "O*": 0.36}}, {"dose": "CH3OH", "gases_given_off_less_taken_up": {"RuO4(g)": 0.063, "CH3OH(g)": -0.035, "HCHO(g)": 0.035, "H2(g)": 0.031}, "left_after_its_purge": {"RuO4*": 3.9, "O*": 0.39}}]}, "simulated_window_up_to_400_°C": {"rev-vdW-DF2": "none", "r²SCAN+rVV10": "none", "optB88-vdW": "none", "RPBE": "none", "agreement": "No functional has one.", "rev-vdW-DF2, if every adsorbate crowds every other": "none"}}